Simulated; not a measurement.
{"formula": "Ca6AsP2N", "space_group": "P2_1/c", "property": "electric field gradients and quadrupole couplings", "method": {"name": "r²SCAN", "program": "dft", "known_error": "In our tests on 74 crystals, 83 quadrupole couplings of various elements lay typically 10% from the measured ones, and within 25% four times in five, though small ones can be far off."}, "notes": ["The gradients are for atoms at rest. Vzz is the tensor's principal value of largest size. A coupling is the size of eQVzz/h, for the isotope's tabulated quadrupole moment Q (Stone, IAEA, INDC(NDS)-0833, 2021). A site's number counts its element's sites in the structure's order.", "The remaining notes are on the crystal's structure and ground state.", "The gap in r²SCAN is typically 20 to 30% too narrow, by our tests."], "caution": "Some of these results are doubtful; see the notes after them.", "structure": {"cell": {"a": 6.863, "b": 7.298, "c": 11.998, "beta": 124.81}, "sites": [["Ca", "4e", 0.1522, 0.1737, 0.4415], ["Ca", "4e", 0.2574, 0.7115, 0.4283], ["Ca", "4e", 0.3974, 0.063, 0.27], ["As", "2a", 0, 0, 0], ["P", "4e", 0.2251, 0.0701, 0.7463], ["N", "2d", 0.5, 0, 0.5]], "relaxed_in": "r²SCAN", "starting_structure": "a calculated one from the Alexandria database"}, "values": {"sites": {"Ca1": {"Vzz_1e21_V_per_m2": -5.43, "asymmetry": 0.47, "isotope": "43Ca", "quadrupole_coupling_size_MHz": 5.36, "highest_NQR_line_MHz": 1.12}, "Ca2": {"Vzz_1e21_V_per_m2": -5.02, "asymmetry": 0.45, "isotope": "43Ca", "quadrupole_coupling_size_MHz": 4.96, "highest_NQR_line_MHz": 1.04}, "Ca3": {"Vzz_1e21_V_per_m2": 4.79, "asymmetry": 0.63, "isotope": "43Ca", "quadrupole_coupling_size_MHz": 4.73, "highest_NQR_line_MHz": 0.971}, "As": {"Vzz_1e21_V_per_m2": 6.76, "asymmetry": 0.67, "Vzz_axis": "at 65° to its shortest bond (to Ca)", "isotope": "75As", "quadrupole_coupling_size_MHz": 50.8, "highest_NQR_line_MHz": 27.2}, "P": {"Vzz_1e21_V_per_m2": -1.65, "asymmetry": 0.63}, "N": {"Vzz_1e21_V_per_m2": 1.29, "asymmetry": 0.94, "isotope": "14N", "quadrupole_coupling_size_MHz": 0.636, "highest_NQR_line_MHz": 0.626}}}, "ground_state": {"method": "r²SCAN", "program": "dft", "energy_above_hull_meV_per_atom": 94, "magnetic_order": "none"}, "notes_on_the_results": {"notes": ["By Löwdin's projections, As's p orbital along the axis of Vzz holds 1.42 electrons, and the two across it 1.46 each on average. These counts move charge from anions to cations, so they compare only between sites with like neighbours, and to about 0.03 electron. In our tests an imbalance of under 0.2 electron followed the gradient poorly.", "Where the asymmetry is near 1, Vzz's sign and axis say little."]}, "run_times": {"this_property": ["r²SCAN single point with electric field gradients (20 atoms, 90 k-points): 7 s on 16 vCPUs (AMD EPYC).", "r²SCAN single point (20 atoms, 90 k-points): 19 s on 16 vCPUs (AMD EPYC).", "Together these used 6.9 vCPU-minutes."]}}